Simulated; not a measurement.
{"formula": "Ta10TeSe3", "space_group": "P4mm", "property": "optical response and colour of a metal", "method": {"name": "r²SCAN+rVV10", "program": "dft", "known_error": "In our tests on 21 metals, its reflectance near 633 nm missed the measured one by 4 percentage points in the median, but by 19 to 28 in copper, TiN and AuAl₂, and in an earlier test by 38 in VN."}, "notes": ["The spectrum is that of independent particles, without local fields or spin–orbit coupling. The free electrons' damping isn't calculated, but taken as 0.1 eV. The transitions between bands are smeared by 0.1 eV, and their lifetimes, which would smooth peaks and dips, are left out.", "A reflectance is a flat surface's at normal incidence, and the colour is that of its mirror reflection in daylight. They and ε are means over polarisations. The film is free-standing and has that mean ε, and the sunlight is AM1.5G. The sphere is far smaller than the wavelength, and a value for a range is a mean over photon energy. The dip is the lowest clear local minimum from 390 to 750 nm, and its place is only rough.", "Local fields would change ε most for light polarised perpendicular to its layers.", "The lowest plasmon is taken as the first energy at which ε₁ rises through zero with an ε₂ under 2, or under 5 if that zero is sharp. The strongest peak of energy loss can lie far higher. Over 8 eV ε₁ often grazes zero, so the plasmon can be many eV wide, and another zero could have counted. Its energy hasn't been tested against measurement."], "structure": {"cell": {"a": 3.372, "c": 23.796}, "sites": [["Ta", "1a", 0, 0, 0], ["Ta", "1a", 0, 0, 0.134], ["Ta", "1a", 0, 0, 0.4212], ["Ta", "1a", 0, 0, 0.556], ["Ta", "1a", 0, 0, 0.6906], ["Ta", "1b", 0.5, 0.5, 0.0676], ["Ta", "1b", 0.5, 0.5, 0.2021], ["Ta", "1b", 0.5, 0.5, 0.4892], ["Ta", "1b", 0.5, 0.5, 0.6227], ["Ta", "1b", 0.5, 0.5, 0.9352], ["Te", "1a", 0, 0, 0.8694], ["Se", "1a", 0, 0, 0.2533], ["Se", "1b", 0.5, 0.5, 0.3699], ["Se", "1b", 0.5, 0.5, 0.7422]], "relaxed_in": "r²SCAN+rVV10", "starting_structure": "a calculated one, made by putting other elements into a structure from the Materials Project or the Crystallography Open Database and relaxing it with the learned potential PET-OMat"}, "values": {"unscreened_plasma_energy_of_free_electrons_eV": 3.37, "least_unscreened_plasma_energy_over_polarisations_eV": 1.49, "polarisation_of_plasmon_and_onset": "across c", "lowest_plasmon_eV": 21.48, "interband_onset_eV": null, "reflectance_percent": {"450 nm": 42, "550 nm": 49, "633 nm": 52, "650 nm": 53}, "permittivity_at_633_nm": {"ε1": 1.9, "ε2": 20}, "dip_in_reflectance": {"wavelength_nm": 420, "reflectance_percent": 41}, "interband_ε2": {"0.5 eV": 41, "0.75 eV": 29, "1 eV": 25, "1.25 eV": 24, "1.5 eV": 26, "2 eV": 20, "3 eV": 13, "5 eV": 13}, "colour_CIELAB": {"L*": 76, "a*": 0, "b*": 8, "C*": 8}, "sunlight_absorbed_by_an_opaque_piece_percent": 47, "daylight_through_a_10_nm_film_percent": 26, "width_of_hyperbolic_range_eV": 0.0, "absorption_of_a_small_sphere_in_water_um2_per_um3": {"400 to 700 nm": 14, "700 to 1350 nm": 5.0}, "mean_interband_ε2_from_800_to_2500_nm": 27}, "ground_state": {"method": "r²SCAN+rVV10", "program": "dft", "energy_above_hull_meV_per_atom": 10, "magnetic_order": "none"}, "notes_on_the_results": {"notes": ["The free electrons' plasma energy is 3.37 eV (4.0 across c and 1.5 along c). The plasmon is given for light polarised across c, where the crystal conducts best. That polarisation's ε₁ first rises through zero at 1.06 eV, but with an ε₂ of 22 that is too damped to count as a plasmon. The lowest zero that is sharp, or has little loss, is the plasmon at 21.48 eV.", "Up to 8 eV, the mean ε₂ of the transitions between bands has a local peak of 15 at 5.4 eV. For light polarised across c, the ε₂ of the transitions between bands is already over 1 at 0.3 eV, the lowest energy that is looked at, so no onset is given. A clear window, in which it stays under 1 just above the plasmon, is looked for only where the plasmon lies under 5 eV.", "At 633 nm, depending on the polarisation, it reflects 55% across c and 47% along c, a contrast of 8 points.", "The absorption of a small sphere of it in water has no strong, clear peak between 0.5 and 5 eV, but rises to 34 μm² per μm³ by 5 eV. The sphere's plasmon needs ε₁ near −3.5 and a small ε₂.", "From 0.33 eV to 1.06 eV, ε₁ is negative for one polarisation and positive for another, and that is the widest of several such stretches. But to count as hyperbolic it has to be larger in size than ε₂ in both, and no such range is 0.05 eV wide. Within that stretch it comes nearest at 0.79 eV, where ε is −17 + 30i across c and 17 + 31i along c."]}, "run_times": {"this_property": ["r²SCAN+rVV10 single point with independent-particle optics (14 atoms, 242 k-points, 229 bands, k·p interpolation between the k-points): 5.7 min on 4 vCPUs (AMD EPYC)."]}}